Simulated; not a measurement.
{"series": "Monolayers with Co on the site of an anion", "what_changes": "the host", "about": "These values are gathered from the members' own records, and the series may have further members that aren't given here. A pair of members is compared in the methods that have both. The methods disagree on it if two put it in opposite orders, each by more than any stated margin, and it's otherwise too close to tell if one is within that margin. Signs are counted likewise. A percentage is null where the mean size is within the margin. Agreement between methods doesn't show that they're right.", "quantities": [{"quantity": "the neutral defect's formation energy, with every element from its own phase, in eV", "methods_and_checks": ["Plane-wave DFT, of single defects or pairs in free-standing monolayers, in cells of 72 to 252 sites at Γ, with no spin–orbit coupling. Each charge's lowest shape and spin was searched for, and charged cells are corrected to a lone defect. HSE06, r²SCAN+rVV10 and rev-vdW-DF2 are relaxed on their own lattices. The screened hybrid, whose exact exchange follows the sheet's screening, is a single point on HSE06's structure. X_Y is X on a site of Y, v a vacancy, ad an adatom and i an interstitial. The levels missed their lab check, by about 15% of the gap against 12 that were measured on substrates, and ordered those no better than chance. HSE06's type of doping was right in 24 of 26 cases. No formation energy was checked against a measurement."], "members": [{"member": "Co_S in MoS₂", "note": "Its reservoir is a metal that HSE06 suits poorly.", "HSE06": 3.31, "r²SCAN+rVV10": 4.1, "rev-vdW-DF2": 4.11}, {"member": "Co_S in WS₂", "note": "Its reservoir is a metal that HSE06 suits poorly.", "HSE06": 3.65, "r²SCAN+rVV10": 4.3, "rev-vdW-DF2": 4.23}, {"member": "Co_Se in WSe₂", "note": "Its reservoir is a metal that HSE06 suits poorly.", "HSE06": 3.41, "r²SCAN+rVV10": 3.97, "rev-vdW-DF2": 3.8}, {"member": "Co_Se in MoSe₂", "note": "Its reservoir is a metal that HSE06 suits poorly.", "HSE06": 3.18, "r²SCAN+rVV10": 3.9, "rev-vdW-DF2": 3.82}, {"member": "Co_Te in MoTe₂", "note": "Its reservoir is a metal that HSE06 suits poorly. At the charge 0, r²SCAN+rVV10 has another shape or spin than HSE06, and rev-vdW-DF2 starts from that.", "HSE06": 2.7, "r²SCAN+rVV10": 3.25, "rev-vdW-DF2": 3.07}, {"member": "Co_N in h-BN", "note": "Its reservoir is a metal that HSE06 suits poorly. The defect bends or strains the whole cell, so its energies depend on the cell's size, and a substrate would change them.", "HSE06": 7.77, "r²SCAN+rVV10": 7.94, "rev-vdW-DF2": 7.26}, {"member": "Co_Se in InSe", "note": "Its reservoir is a metal that HSE06 suits poorly. At the charge 0, r²SCAN+rVV10 has another shape or spin than HSE06, and rev-vdW-DF2 starts from that. At the charge 0 the same atoms were 0.1 eV lower as another defect, in HSE06, which isn't counted.", "HSE06": 3.84, "r²SCAN+rVV10": 4.49, "rev-vdW-DF2": 4.27}, {"member": "Co_S in HfS₂", "note": "Its reservoir is a metal that HSE06 suits poorly. A carrier spreads over the cell, so this value depends on the cell's size. In r²SCAN+rVV10 it moves by +0.16 eV from Γ to the zone's boundary. At the charge 0 the same atoms were 0.6 eV lower as another defect, in r²SCAN+rVV10, which isn't counted.", "HSE06": 4.43, "r²SCAN+rVV10": 5.09}, {"member": "Co_Se in ZrSe₂", "note": "Its reservoir is a metal that HSE06 suits poorly. A carrier spreads over the cell, so this value depends on the cell's size. In r²SCAN+rVV10 it moves by +0.22 eV from Γ to the zone's boundary. At the charge 0, r²SCAN+rVV10 has another shape or spin than HSE06, and rev-vdW-DF2 starts from that. At the charge 0 the same atoms were 0.2 eV lower as another defect, in r²SCAN+rVV10, which isn't counted.", "HSE06": 3.71, "r²SCAN+rVV10": 4.36}, {"member": "Co_Se in PtSe₂", "note": "Its reservoir is a metal that HSE06 suits poorly. The defect overlaps its images, so this value depends on the cell's size. In r²SCAN+rVV10 it moves by +0.19 eV from Γ to the zone's boundary.", "HSE06": 1.85, "r²SCAN+rVV10": 2.54, "rev-vdW-DF2": 2.65}, {"member": "Co_S in PtS₂", "note": "Its reservoir is a metal that HSE06 suits poorly.", "HSE06": 2.0, "r²SCAN+rVV10": 2.7, "rev-vdW-DF2": 2.83}, {"member": "Co_S in SnS₂", "note": "Its reservoir is a metal that HSE06 suits poorly. At the charge 0, r²SCAN+rVV10 has another shape or spin than HSE06, and rev-vdW-DF2 starts from that. At the charge 0 the same atoms were 1.0 eV lower as another defect, in HSE06, which isn't counted.", "HSE06": 2.71, "r²SCAN+rVV10": 3.39}, {"member": "Co_Se in SnSe₂", "note": "Its reservoir is a metal that HSE06 suits poorly. At the charge 0, r²SCAN+rVV10 has another shape or spin than HSE06, and rev-vdW-DF2 starts from that. At the charge 0 the same atoms were 1.0 eV lower as another defect, in HSE06, which isn't counted. The defect bends or strains the whole cell, so its energies depend on the cell's size, and a substrate would change them.", "HSE06": 2.1, "r²SCAN+rVV10": 2.93}, {"member": "Co_Se in PdSe₂", "note": "Its reservoir is a metal that HSE06 suits poorly.", "HSE06": 2.37, "r²SCAN+rVV10": 2.97, "rev-vdW-DF2": 3.24}, {"member": "Co_Se in GaSe", "note": "Its reservoir is a metal that HSE06 suits poorly. At the charge 0 the same atoms were 1.0 eV lower as another defect, in HSE06, which isn't counted.", "HSE06": 3.85, "r²SCAN+rVV10": 4.38, "rev-vdW-DF2": 4.03}], "agreement": {"margin": 0.1, "all methods": {"on_each_member's_sign": {"agree": 15, "disagree": 0}, "on_each_pair's_order": {"agree": 93, "disagree": 2, "too_close_to_tell": 10}}, "r²SCAN+rVV10 against HSE06": {"on_each_member's_sign": {"agree": 15, "disagree": 0}, "on_each_pair's_order": {"agree": 96, "disagree": 0, "too_close_to_tell": 9}, "mean_difference": 0.629, "mean_absolute_difference_as_percent_of_the_mean_size": 18.5, "mean_absolute_difference_in_changes_between_members_as_percent_of_their_mean_size": 10.5}, "rev-vdW-DF2 against HSE06": {"on_each_member's_sign": {"agree": 11, "disagree": 0}, "on_each_pair's_order": {"agree": 48, "disagree": 2, "too_close_to_tell": 5}, "mean_difference": 0.489, "mean_absolute_difference_as_percent_of_the_mean_size": 16.9, "mean_absolute_difference_in_changes_between_members_as_percent_of_their_mean_size": 27.1}}}, {"quantity": "the (+1/0) level, in eV above the middle of each method's own gap", "methods_and_checks": ["Plane-wave DFT, of single defects or pairs in free-standing monolayers, in cells of 72 to 252 sites at Γ, with no spin–orbit coupling. Each charge's lowest shape and spin was searched for, and charged cells are corrected to a lone defect. HSE06, r²SCAN+rVV10 and rev-vdW-DF2 are relaxed on their own lattices. The screened hybrid, whose exact exchange follows the sheet's screening, is a single point on HSE06's structure. X_Y is X on a site of Y, v a vacancy, ad an adatom and i an interstitial. The levels missed their lab check, by about 15% of the gap against 12 that were measured on substrates, and ordered those no better than chance. HSE06's type of doping was right in 24 of 26 cases. No formation energy was checked against a measurement."], "members": [{"member": "Co_S in MoS₂", "note": "HSE06's gap is 2.22 eV.", "HSE06": -0.37, "screened hybrid": -0.34, "r²SCAN+rVV10": -0.42, "rev-vdW-DF2": -0.72}, {"member": "Co_S in WS₂", "note": "HSE06's gap is 2.36 eV.", "HSE06": -0.44, "screened hybrid": -0.47, "r²SCAN+rVV10": -0.57, "rev-vdW-DF2": -0.91}, {"member": "Co_Se in WSe₂", "note": "HSE06's gap is 2.08 eV.", "HSE06": -0.49, "screened hybrid": -0.52, "r²SCAN+rVV10": -0.61, "rev-vdW-DF2": -0.92}, {"member": "Co_Se in MoSe₂", "note": "HSE06's gap is 1.98 eV.", "HSE06": -0.45, "screened hybrid": -0.41, "r²SCAN+rVV10": -0.47, "rev-vdW-DF2": -0.75}, {"member": "Co_Te in MoTe₂", "note": "HSE06's gap is 1.57 eV. At the charge 0, r²SCAN+rVV10 has another shape or spin than HSE06, and rev-vdW-DF2 starts from that.", "HSE06": -0.46, "screened hybrid": -0.41, "r²SCAN+rVV10": -0.5, "rev-vdW-DF2": -0.61}, {"member": "Co_N in h-BN", "note": "HSE06's gap is 5.67 eV.", "HSE06": -1.45, "screened hybrid": -1.22, "r²SCAN+rVV10": -2.1, "rev-vdW-DF2": -2.21}, {"member": "Co_Se in InSe", "note": "HSE06's gap is 2.27 eV. At the charge 0, r²SCAN+rVV10 has another shape or spin than HSE06, and rev-vdW-DF2 starts from that. At the charge +1 the same atoms were 0.3 eV lower as another defect, in HSE06, which isn't counted. At the charge 0 the same atoms were 0.1 eV lower as another defect, in HSE06, which isn't counted.", "HSE06": -0.17, "screened hybrid": -0.25}, {"member": "Co_S in HfS₂", "note": "HSE06's gap is 2.18 eV. A carrier spreads over the cell, so this is a shallow, band-like level whose depth is mostly set by the cell's size, above all in the screened hybrid. In r²SCAN+rVV10 it moves by +0.06 eV from Γ to the zone's boundary. At the charge 0 the same atoms were 0.6 eV lower as another defect, in r²SCAN+rVV10, which isn't counted.", "HSE06": 0.84, "screened hybrid": 0.87, "r²SCAN+rVV10": 0.6}, {"member": "Co_Se in ZrSe₂", "note": "HSE06's gap is 1.21 eV. A carrier spreads over the cell, so this is a shallow, band-like level whose depth is mostly set by the cell's size, above all in the screened hybrid. In r²SCAN+rVV10 it moves by +0.05 eV from Γ to the zone's boundary. At the charge 0, r²SCAN+rVV10 has another shape or spin than HSE06, and rev-vdW-DF2 starts from that. At the charge 0 the same atoms were 0.2 eV lower as another defect, in r²SCAN+rVV10, which isn't counted.", "HSE06": 0.43, "screened hybrid": 0.42, "r²SCAN+rVV10": 0.28}, {"member": "Co_Se in PtSe₂", "note": "HSE06's gap is 1.98 eV.", "HSE06": -0.53, "screened hybrid": -0.39, "r²SCAN+rVV10": -0.38, "rev-vdW-DF2": -0.55}, {"member": "Co_S in PtS₂", "note": "HSE06's gap is 2.69 eV.", "HSE06": -0.54, "screened hybrid": -0.5, "r²SCAN+rVV10": -0.48, "rev-vdW-DF2": -0.7}, {"member": "Co_S in SnS₂", "note": "HSE06's gap is 2.52 eV. At the charge 0, r²SCAN+rVV10 has another shape or spin than HSE06, and rev-vdW-DF2 starts from that. At the charge +1 the same atoms were 0.2 eV lower as another defect, in r²SCAN+rVV10's rough search, which isn't counted. At the charge 0 the same atoms were 1.0 eV lower as another defect, in HSE06, which isn't counted.", "HSE06": 0.54, "screened hybrid": 0.49, "r²SCAN+rVV10": 0.26}, {"member": "Co_Se in SnSe₂", "note": "HSE06's gap is 1.52 eV. At the charge 0, r²SCAN+rVV10 has another shape or spin than HSE06, and rev-vdW-DF2 starts from that. At the charge +1 the same atoms were 0.4 eV lower as another defect, in r²SCAN+rVV10, which isn't counted. At the charge 0 the same atoms were 1.0 eV lower as another defect, in HSE06, which isn't counted.", "HSE06": -0.02, "screened hybrid": 0.15}, {"member": "Co_Se in PdSe₂", "note": "HSE06's gap is 2.21 eV.", "HSE06": -0.9, "screened hybrid": -0.86, "r²SCAN+rVV10": -0.83, "rev-vdW-DF2": -0.7}, {"member": "Co_Se in GaSe", "note": "HSE06's gap is 2.85 eV. At the charge 0 the same atoms were 1.0 eV lower as another defect, in HSE06, which isn't counted.", "HSE06": -0.47, "screened hybrid": -0.59, "r²SCAN+rVV10": -0.75, "rev-vdW-DF2": -0.91}], "agreement": {"margin": 0.1, "all methods": {"on_each_member's_sign": {"agree": 14, "disagree": 0, "too_close_to_tell": 1}, "on_each_pair's_order": {"agree": 69, "disagree": 4, "too_close_to_tell": 32}}, "screened hybrid against HSE06": {"on_each_member's_sign": {"agree": 14, "disagree": 0, "too_close_to_tell": 1}, "on_each_pair's_order": {"agree": 77, "disagree": 0, "too_close_to_tell": 28}, "mean_difference": 0.03, "mean_absolute_difference_as_percent_of_the_mean_size": 13.5, "mean_absolute_difference_in_changes_between_members_as_percent_of_their_mean_size": 16.9}, "r²SCAN+rVV10 against HSE06": {"on_each_member's_sign": {"agree": 13, "disagree": 0}, "on_each_pair's_order": {"agree": 49, "disagree": 0, "too_close_to_tell": 29}, "mean_difference": -0.129, "mean_absolute_difference_as_percent_of_the_mean_size": 28.3, "mean_absolute_difference_in_changes_between_members_as_percent_of_their_mean_size": 34.9}, "rev-vdW-DF2 against HSE06": {"on_each_member's_sign": {"agree": 10, "disagree": 0}, "on_each_pair's_order": {"agree": 11, "disagree": 4, "too_close_to_tell": 30}, "mean_difference": -0.288, "mean_absolute_difference_as_percent_of_the_mean_size": 53.8, "mean_absolute_difference_in_changes_between_members_as_percent_of_their_mean_size": 103.5}}}, {"quantity": "the (0/-1) level, in eV above the middle of each method's own gap", "methods_and_checks": ["Plane-wave DFT, of single defects or pairs in free-standing monolayers, in cells of 72 to 252 sites at Γ, with no spin–orbit coupling. Each charge's lowest shape and spin was searched for, and charged cells are corrected to a lone defect. HSE06, r²SCAN+rVV10 and rev-vdW-DF2 are relaxed on their own lattices. The screened hybrid, whose exact exchange follows the sheet's screening, is a single point on HSE06's structure. X_Y is X on a site of Y, v a vacancy, ad an adatom and i an interstitial. The levels missed their lab check, by about 15% of the gap against 12 that were measured on substrates, and ordered those no better than chance. HSE06's type of doping was right in 24 of 26 cases. No formation energy was checked against a measurement."], "members": [{"member": "Co_S in MoS₂", "note": "HSE06's gap is 2.22 eV. At the charge -1, r²SCAN+rVV10 has another shape or spin than HSE06, and rev-vdW-DF2 starts from that.", "HSE06": 0.74, "screened hybrid": 0.81, "r²SCAN+rVV10": 0.84, "rev-vdW-DF2": 0.85}, {"member": "Co_S in WS₂", "note": "HSE06's gap is 2.36 eV.", "HSE06": 0.9, "screened hybrid": 0.91, "r²SCAN+rVV10": 0.9, "rev-vdW-DF2": 0.91}, {"member": "Co_Se in WSe₂", "note": "HSE06's gap is 2.08 eV.", "HSE06": 0.69, "screened hybrid": 0.69, "r²SCAN+rVV10": 0.67, "rev-vdW-DF2": 0.69}, {"member": "Co_Se in MoSe₂", "note": "HSE06's gap is 1.98 eV.", "HSE06": 0.66, "screened hybrid": 0.7, "r²SCAN+rVV10": 0.65, "rev-vdW-DF2": 0.61}, {"member": "Co_Te in MoTe₂", "note": "HSE06's gap is 1.57 eV. At the charge 0, r²SCAN+rVV10 has another shape or spin than HSE06, and rev-vdW-DF2 starts from that. At the charge -1, r²SCAN+rVV10 has another shape or spin than HSE06, and rev-vdW-DF2 starts from that.", "HSE06": 0.29, "screened hybrid": 0.33, "r²SCAN+rVV10": 0.36, "rev-vdW-DF2": 0.45}, {"member": "Co_N in h-BN", "note": "HSE06's gap is 5.67 eV.", "HSE06": 2.02, "screened hybrid": 2.19, "r²SCAN+rVV10": 1.65, "rev-vdW-DF2": 1.84}, {"member": "Co_Se in InSe", "note": "HSE06's gap is 2.27 eV. At the charge 0, r²SCAN+rVV10 has another shape or spin than HSE06, and rev-vdW-DF2 starts from that. At the charge 0 the same atoms were 0.1 eV lower as another defect, in HSE06, which isn't counted.", "HSE06": 0.82, "screened hybrid": 0.81, "r²SCAN+rVV10": 0.77, "rev-vdW-DF2": 0.92}, {"member": "Co_S in HfS₂", "note": "HSE06's gap is 2.18 eV. A carrier spreads over the cell at one of the two charges, so this value depends on the cell's size. In r²SCAN+rVV10 it moves by -0.06 eV from Γ to the zone's boundary. At the charge 0 the same atoms were 0.6 eV lower as another defect, in r²SCAN+rVV10, which isn't counted.", "HSE06": 1.51, "screened hybrid": 1.17, "r²SCAN+rVV10": 0.79}, {"member": "Co_Se in ZrSe₂", "note": "No such level was found in or near the gap."}, {"member": "Co_Se in PtSe₂", "note": "HSE06's gap is 1.98 eV. At the charge -1, r²SCAN+rVV10 has another shape or spin than HSE06, and rev-vdW-DF2 starts from that.", "HSE06": 0.59, "screened hybrid": 0.71, "r²SCAN+rVV10": 0.73, "rev-vdW-DF2": 1.04}, {"member": "Co_S in PtS₂", "note": "HSE06's gap is 2.69 eV.", "HSE06": 0.77, "screened hybrid": 0.84, "r²SCAN+rVV10": 0.92, "rev-vdW-DF2": 1.0}, {"member": "Co_S in SnS₂", "note": "HSE06's gap is 2.52 eV. At the charge 0, r²SCAN+rVV10 has another shape or spin than HSE06, and rev-vdW-DF2 starts from that. At the charge -1, r²SCAN+rVV10 has another shape or spin than HSE06, and rev-vdW-DF2 starts from that. At the charge 0 the same atoms were 1.0 eV lower as another defect, in HSE06, which isn't counted. At the charge -1 the same atoms were 0.6 eV lower as another defect, in r²SCAN+rVV10's rough search, which isn't counted.", "HSE06": 0.88, "screened hybrid": 0.93, "r²SCAN+rVV10": 0.79}, {"member": "Co_Se in SnSe₂", "note": "HSE06's gap is 1.52 eV. At the charge 0, r²SCAN+rVV10 has another shape or spin than HSE06, and rev-vdW-DF2 starts from that. At the charge 0 the same atoms were 1.0 eV lower as another defect, in HSE06, which isn't counted. At the charge -1 the same atoms were 0.4 eV lower as another defect, in r²SCAN+rVV10's rough search, which isn't counted.", "HSE06": 0.72, "screened hybrid": 0.55, "r²SCAN+rVV10": 0.65}, {"member": "Co_Se in PdSe₂", "note": "HSE06's gap is 2.21 eV.", "HSE06": 0.29, "screened hybrid": 0.3, "r²SCAN+rVV10": 0.25, "rev-vdW-DF2": 0.17}, {"member": "Co_Se in GaSe", "note": "HSE06's gap is 2.85 eV. At the charge -1, r²SCAN+rVV10 has another shape or spin than HSE06, and rev-vdW-DF2 starts from that. At the charge 0 the same atoms were 1.0 eV lower as another defect, in HSE06, which isn't counted. At the charge -1 the same atoms were 0.9 eV lower as another defect, in r²SCAN+rVV10's rough search, which isn't counted.", "HSE06": 0.7, "screened hybrid": 0.69, "r²SCAN+rVV10": 0.48, "rev-vdW-DF2": 0.28}], "agreement": {"margin": 0.1, "all methods": {"on_each_member's_sign": {"agree": 14, "disagree": 0}, "on_each_pair's_order": {"agree": 49, "disagree": 10, "too_close_to_tell": 32}}, "screened hybrid against HSE06": {"on_each_member's_sign": {"agree": 14, "disagree": 0}, "on_each_pair's_order": {"agree": 61, "disagree": 1, "too_close_to_tell": 29}, "mean_difference": 0.00357, "mean_absolute_difference_as_percent_of_the_mean_size": 9.6, "mean_absolute_difference_in_changes_between_members_as_percent_of_their_mean_size": 27.9}, "r²SCAN+rVV10 against HSE06": {"on_each_member's_sign": {"agree": 14, "disagree": 0}, "on_each_pair's_order": {"agree": 53, "disagree": 4, "too_close_to_tell": 34}, "mean_difference": -0.0807, "mean_absolute_difference_as_percent_of_the_mean_size": 17.7, "mean_absolute_difference_in_changes_between_members_as_percent_of_their_mean_size": 52.1}, "rev-vdW-DF2 against HSE06": {"on_each_member's_sign": {"agree": 11, "disagree": 0}, "on_each_pair's_order": {"agree": 32, "disagree": 5, "too_close_to_tell": 18}, "mean_difference": 0.0264, "mean_absolute_difference_as_percent_of_the_mean_size": 21.6, "mean_absolute_difference_in_changes_between_members_as_percent_of_their_mean_size": 60.2}}}]}